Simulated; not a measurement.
{"material": "amorphous SiO₂/largely crystalline HfO₂ with an oxide layer of 75% Dy and 25% Rb", "family": "dipole layers between amorphous silica and largely crystalline hafnia", "design": {"dopant": "Rb", "codopant": "Dy", "share": 75}, "added_cations_1e14_per_cm2": {"Dy": 5.44, "Rb": 1.81}, "method": "Learned potentials made this structure. NEP89 quenched the two films, and PET-MAD relaxed them, and then, with every mass set to 25 u, melted the middle of the stack at 5000 K, held it at 3200 K for 4.5 ps, cooled it to 1400 K in 9 ps and then to 100 K, and relaxed it. r²SCAN in our DFT code at 500 eV (PAW, Γ point, dipole correction) then relaxed it for up to 12 steps, towards 0.12 eV/Å. Atoms tagged 0 stayed where the potentials put them, and those tagged 2 moved as one body. The undoped stacks' and crystalline oxides' values were calculated beforehand in our DFT code, with the same PAW files. A threshold shift is the vacuum step of a blank, which is the same stack with a layer of HfO₂, less this stack's. The learned potential is poor for open 4f shells, so it melted Y in place of Dy, and only the DFT relaxation tells the two apart. There Dy is trivalent, with its 4f electrons held in the core, so their levels are left out of the gap.", "check_against_measurements": "This method missed its check: for six elements, differences between mean shifts were 0.32 V off, where 0.25 was allowed and predicting no change gives 0.44. That supports a large change's direction, and not its size. The other quantities are unchecked. Measured with Dy alone, in other stacks: about −0.25 V from a 1 nm cap, of which an unknown share reached the interface (Van Elshocht et al., Journal of Vacuum Science and Technology B 27, 209, 2009). No measured shift was compared for Rb.", "limits": "There is no silicon channel, gate metal or fixed charge, and the layer was put at the interface by hand. The potentials have no explicit long-range electrostatics. PET-MAD's energies favour large dipoles more than r²SCAN's do, so it probably exaggerates differences between layers. The slab's free faces can set its gap. The melt's height is fixed by an assumed volume for each oxide, which the added thickness mostly repeats.", "note": "This is one small glass. Its step scatters from glass to glass by 0.6 to 1.2 V, depending on the layer, so only the mean of many is a prediction. A state's shares are as our DFT code divides it among the atoms, and another division would give other shares.", "caution": "Some of these results are doubtful; see the notes after them.", "zero_of_the_shifts": "The blank only adds HfO₂ to HfO₂, which should shift nothing, yet its vacuum step lies 0.26 ± 0.05 V from that of the stack with no layer, for an unknown cause. So the zero of these shifts is unsure by about that much, and those from the blank were mostly more negative than the measured ones.", "threshold_shift_of_all_cells_V": {"mean": -0.789, "standard_error": 0.092, "cells": 127, "mean_from_the_stack_with_no_layer": -0.521}, "r2SCAN": {"vacuum_step_hafnia_less_silica_eV": -0.152, "slab_gap_eV": 3.671, "highest_filled_state_shares": {"O": 0.95, "Si": 0.0, "Hf": 0.05, "Dy": 0.0, "Rb": 0.0}, "lowest_empty_state_shares": {"O": 0.58, "Si": 0.34, "Hf": 0.01, "Dy": 0.03, "Rb": 0.04}, "threshold_shift_V": -1.432, "largest_force_left_eV_per_angstrom": 0.115, "dopants": {"Dy": {"effective_coordination_number": 5.25, "oxygen_bond_angstrom": 2.254, "share_of_its_oxygens_on_Si": 0.48, "share_of_its_oxygens_on_Hf": 0.59}, "Rb": {"effective_coordination_number": 6.8, "oxygen_bond_angstrom": 3.072, "share_of_its_oxygens_on_Si": 1.0, "share_of_its_oxygens_on_Hf": 0.25}}, "Si_O_Si_bridges": 42, "oxygens_on_one_Si": 13, "O_O_bonds": 0}, "structure_from_the_learned_potentials": {"cell_angstrom": [10.5, 10.5, 29.0], "elements": "O O Si O O O O Si O O O Si O O O Si O Si Si O O O O O O O Si O Si Si O O O Si O O Si O Si O Si O O O O Si O O Si O Si O O O O Si O O Si O O Si Si O O Si Si O Si Si O O O Hf O Hf O Hf Hf Hf Hf Hf O O O O O Hf O O O O O O O Hf O Hf O Hf O Hf O O Hf O Hf O Hf O O O Hf O O O O Hf O O O O O Hf O Hf Hf O O O Hf O Hf O O O O Hf O Hf O O O O Dy O O O O Dy O Dy O Rb O O Rb Dy Dy O O Dy", "tags": "011101100111100111110100110110010101000001100110000011000111101100001101111222121222221211121211222122211122121111222122121211211211111122222121111111111111111111", "positions_angstrom": [[8.967, 6.445, 8.132], [0.964, 2.157, 14.284], [3.258, 5.331, 13.427], [4.938, 6.725, 9.725], [9.405, 0.626, 8.018], [6.909, 0.269, 13.364], [9.026, 4.485, 10.119], [9.169, 3.607, 6.263], [5.308, 5.463, 5.304], [2.572, 3.928, 12.852], [5.953, 7.259, 12.045], [7.366, 6.55, 11.606], [3.854, 8.628, 11.06], [7.286, 8.563, 7.895], [1.901, 3.538, 7.545], [2.153, 2.426, 13.293], [7.35, 0.468, 9.081], [2.046, 4.215, 8.954], [9.038, 0.091, 9.534], [2.528, 0.069, 9.869], [4.008, 9.13, 7.384], [3.587, 4.697, 9.119], [6.119, 5.39, 7.736], [0.86, 5.498, 8.805], [1.697, 2.942, 9.926], [8.454, 10.433, 11.166], [3.455, 10.267, 8.38], [7.889, 2.449, 11.764], [1.465, 1.351, 10.318], [6.698, 5.622, 6.185], [3.082, 10.198, 5.222], [10.472, 0.845, 10.173], [2.336, 0.606, 7.556], [7.389, 0.84, 11.945], [7.866, 4.524, 5.838], [2.016, 1.421, 11.907], [9.377, 0.523, 6.391], [7.292, 7.122, 5.829], [1.704, 3.716, 5.942], [3.676, 7.601, 5.089], [1.979, 0.696, 5.961], [8.528, 7.73, 16.922], [6.931, 4.936, 11.414], [3.804, 6.419, 7.269], [4.608, 0.813, 8.902], [9.191, 4.249, 16.497], [5.863, 0.926, 11.146], [8.884, 2.026, 5.938], [8.414, 7.812, 8.806], [9.402, 3.874, 7.848], [4.685, 5.792, 8.46], [0.396, 0.261, 5.813], [3.483, 6.207, 12.024], [4.632, 5.219, 14.263], [2.661, 4.949, 5.379], [9.754, 5.168, 8.753], [0.123, 4.007, 5.58], [2.145, 6.015, 14.379], [3.878, 1.614, 15.503], [8.763, 2.67, 16.607], [7.78, 7.214, 10.18], [7.172, 8.71, 6.261], [7.644, 3.685, 10.657], [6.572, 2.916, 9.601], [8.358, 9.813, 5.892], [4.127, 9.036, 5.768], [3.829, 6.07, 5.686], [2.122, 2.226, 5.385], [4.536, 7.195, 11.246], [6.092, 1.313, 9.522], [5.762, 9.239, 5.595], [9.453, 8.956, 9.289], [0.267, 4.294, 16.193], [1.652, 5.801, 16.408], [0.389, 9.663, 20.322], [3.89, 9.416, 22.376], [0.388, 5.535, 23.856], [2.137, 1.58, 23.48], [4.151, 8.474, 18.301], [7.385, 4.172, 22.387], [5.567, 5.775, 19.699], [2.138, 6.832, 23.485], [9.128, 5.582, 21.905], [7.39, 7.98, 23.911], [9.126, 0.332, 21.893], [0.388, 7.978, 23.907], [3.966, 9.793, 20.097], [0.388, 4.169, 22.382], [7.236, 6.858, 20.066], [3.324, 6.947, 16.721], [8.925, 9.836, 18.161], [5.641, 8.302, 22.096], [3.903, 4.396, 20.18], [2.137, 5.581, 21.901], [5.896, 9.629, 18.352], [10.37, 8.357, 17.574], [7.385, 2.727, 23.909], [7.387, 9.418, 22.377], [9.134, 3.056, 22.093], [9.029, 5.705, 19.831], [9.137, 8.302, 22.093], [0.387, 9.417, 22.378], [7.382, 0.285, 23.851], [0.415, 7.335, 15.825], [7.514, 8.296, 18.643], [2.244, 9.279, 18.074], [9.133, 1.581, 23.479], [5.636, 3.055, 22.095], [5.893, 0.458, 19.803], [5.639, 5.584, 21.903], [0.362, 1.212, 18.721], [7.468, 9.612, 20.315], [2.042, 0.171, 19.617], [5.458, 1.931, 18.548], [3.889, 0.282, 23.85], [2.139, 3.052, 22.09], [0.388, 2.725, 23.902], [9.317, 0.396, 19.74], [5.635, 0.332, 21.891], [3.888, 7.977, 23.907], [7.323, 4.381, 20.215], [2.138, 8.302, 22.093], [5.813, 7.146, 18.054], [5.639, 6.831, 23.489], [0.347, 9.882, 16.183], [3.899, 3.235, 18.311], [5.636, 1.578, 23.48], [1.108, 6.73, 18.255], [2.902, 1.86, 19.267], [0.38, 0.284, 23.849], [5.68, 9.632, 14.777], [3.823, 3.023, 16.272], [2.116, 5.642, 19.669], [4.549, 8.956, 16.295], [5.554, 4.588, 18.0], [8.836, 4.809, 18.014], [7.384, 5.535, 23.867], [9.136, 6.832, 23.489], [3.884, 2.724, 23.909], [3.888, 4.169, 22.384], [2.135, 0.33, 21.897], [3.964, 9.474, 13.806], [3.888, 5.534, 23.858], [3.785, 6.943, 19.661], [8.724, 7.082, 14.854], [6.637, 7.856, 14.916], [2.653, 0.718, 16.059], [7.687, 1.582, 19.769], [8.532, 6.753, 12.679], [5.332, 6.382, 16.001], [8.232, 5.088, 15.485], [0.454, 1.51, 16.383], [0.35, 4.762, 20.258], [6.592, 3.182, 14.228], [9.445, 7.546, 19.286], [5.357, 0.976, 15.564], [0.645, 7.54, 11.398], [2.405, 9.056, 15.64], [3.898, 0.037, 11.939], [2.382, 4.568, 17.996], [3.596, 1.782, 13.834], [7.282, 3.127, 18.361]]}, "structure_after_r2SCAN": {"cell_angstrom": [10.5, 10.5, 29.0], "elements": "O O Si O O O O Si O O O Si O O O Si O Si Si O O O O O O O Si O Si Si O O O Si O O Si O Si O Si O O O O Si O O Si O Si O O O O Si O O Si O O Si Si O O Si Si O Si Si O O O Hf O Hf O Hf Hf Hf Hf Hf O O O O O Hf O O O O O O O Hf O Hf O Hf O Hf O O Hf O Hf O Hf O O O Hf O O O O Hf O O O O O Hf O Hf Hf O O O Hf O Hf O O O O Hf O Hf O O O O Dy O O O O Dy O Dy O Rb O O Rb Dy Dy O O Dy", "tags": "011101100111100111110100110110010101000001100110000011000111101100001101111222121222221211121211222122211122121111222122121211211211111122222121111111111111111111", "positions_angstrom": [[8.967, 6.445, 8.132], [0.997, 2.438, 14.124], [3.264, 5.507, 13.27], [4.97, 6.762, 9.671], [9.405, 0.626, 8.018], [7.012, 0.405, 13.353], [9.031, 4.518, 10.11], [9.169, 3.607, 6.263], [5.308, 5.463, 5.304], [2.633, 4.104, 12.616], [5.954, 7.32, 11.999], [7.346, 6.584, 11.571], [4.026, 8.821, 10.848], [7.286, 8.563, 7.895], [1.901, 3.538, 7.545], [2.204, 2.628, 13.142], [7.353, 0.476, 9.061], [2.041, 4.237, 8.947], [9.039, 0.09, 9.534], [2.491, 0.113, 9.848], [4.008, 9.13, 7.384], [3.588, 4.706, 9.115], [6.119, 5.39, 7.736], [0.86, 5.498, 8.805], [1.65, 2.975, 9.894], [8.456, 10.454, 11.153], [3.455, 10.267, 8.38], [7.934, 2.511, 11.701], [1.437, 1.387, 10.289], [6.698, 5.622, 6.185], [3.082, 10.198, 5.222], [10.448, 0.88, 10.165], [2.336, 0.606, 7.556], [7.436, 0.922, 11.914], [7.866, 4.524, 5.838], [2.031, 1.513, 11.847], [9.377, 0.523, 6.391], [7.292, 7.122, 5.829], [1.704, 3.716, 5.942], [3.676, 7.601, 5.089], [1.979, 0.696, 5.961], [8.594, 8.018, 16.778], [6.913, 4.971, 11.375], [3.804, 6.419, 7.269], [4.608, 0.813, 8.902], [9.317, 4.5, 16.341], [5.912, 0.999, 11.122], [8.884, 2.026, 5.938], [8.414, 7.812, 8.806], [9.402, 3.874, 7.848], [4.685, 5.792, 8.46], [0.396, 0.261, 5.813], [3.444, 6.445, 11.896], [4.633, 5.43, 14.104], [2.661, 4.949, 5.379], [9.754, 5.168, 8.753], [0.123, 4.007, 5.58], [2.087, 6.136, 14.174], [3.937, 1.879, 15.348], [8.839, 2.937, 16.455], [7.738, 7.215, 10.135], [7.172, 8.71, 6.261], [7.64, 3.73, 10.614], [6.58, 2.95, 9.548], [8.358, 9.813, 5.892], [4.127, 9.036, 5.768], [3.829, 6.07, 5.686], [2.122, 2.226, 5.385], [4.575, 7.348, 11.144], [6.107, 1.337, 9.493], [5.762, 9.239, 5.595], [9.453, 8.954, 9.29], [0.396, 4.487, 16.073], [1.693, 6.082, 16.221], [0.474, 9.993, 20.12], [3.983, 9.777, 22.182], [0.481, 5.896, 23.662], [2.23, 1.94, 23.285], [4.239, 8.826, 18.177], [7.478, 4.533, 22.192], [5.656, 6.103, 19.512], [2.231, 7.192, 23.29], [9.221, 5.943, 21.71], [7.483, 8.341, 23.717], [9.218, 0.692, 21.699], [0.48, 8.338, 23.713], [4.054, 10.145, 19.903], [0.48, 4.53, 22.187], [7.316, 7.19, 19.886], [3.361, 7.23, 16.431], [9.001, 10.151, 17.969], [5.733, 8.662, 21.901], [4.005, 4.72, 19.979], [2.23, 5.942, 21.707], [5.994, 9.97, 18.179], [10.44, 8.668, 17.404], [7.478, 3.088, 23.714], [7.48, 9.779, 22.182], [9.227, 3.416, 21.898], [9.12, 6.03, 19.643], [9.23, 8.662, 21.898], [0.479, 9.778, 22.184], [7.475, 0.646, 23.656], [0.469, 7.622, 15.642], [7.589, 8.619, 18.469], [2.322, 9.588, 17.901], [9.226, 1.942, 23.284], [5.729, 3.416, 21.901], [5.998, 0.803, 19.62], [5.732, 5.945, 21.708], [0.445, 1.526, 18.527], [7.568, 9.962, 20.123], [2.118, 0.503, 19.428], [5.538, 2.281, 18.389], [3.982, 0.643, 23.655], [2.232, 3.413, 21.895], [0.481, 3.086, 23.708], [9.399, 0.718, 19.546], [5.728, 0.693, 21.697], [3.981, 8.337, 23.712], [7.403, 4.722, 20.003], [2.231, 8.663, 21.898], [5.865, 7.484, 17.889], [5.732, 7.192, 23.295], [0.408, 10.162, 16.009], [3.976, 3.558, 18.12], [5.728, 1.939, 23.285], [1.185, 7.052, 18.073], [2.957, 2.197, 19.049], [0.472, 0.645, 23.655], [5.712, 9.842, 14.692], [3.894, 3.303, 16.09], [2.198, 5.971, 19.478], [4.578, 9.284, 16.204], [5.638, 4.934, 17.763], [8.965, 5.109, 17.833], [7.477, 5.896, 23.672], [9.229, 7.193, 23.294], [3.977, 3.085, 23.714], [3.981, 4.529, 22.189], [2.228, 0.69, 21.702], [4.007, 9.644, 13.671], [3.98, 5.895, 23.664], [3.859, 7.268, 19.48], [8.763, 7.35, 14.737], [6.656, 8.06, 14.838], [2.698, 1.003, 15.895], [7.784, 1.919, 19.556], [8.534, 6.814, 12.601], [5.348, 6.567, 15.892], [8.384, 5.338, 15.311], [0.504, 1.79, 16.213], [0.439, 5.094, 20.067], [6.696, 3.437, 14.131], [9.518, 7.877, 19.125], [5.408, 1.233, 15.398], [0.663, 7.392, 11.478], [2.457, 9.332, 15.514], [3.92, 0.194, 11.826], [2.493, 4.918, 17.802], [3.653, 2.014, 13.68], [7.363, 3.462, 18.168]]}, "notes_on_the_results": {"known_limit": "Where our DFT code holds a lanthanide's 4f shell in the core, it uses pslibrary's PAW files with an added f projector. That projector was set by agreement with VASP, so a repeat in VASP isn't wholly independent. "}, "run_times": ["melt and quench of 2 cells with the learned potential PET-MAD, 64 runs (162 atoms): 2,013 to 7,165 s each on 4 vCPUs (AMD EPYC, Intel Xeon).", "r²SCAN relaxation in our DFT code, 127 runs (162 atoms): 134 to 1,082 s each on 16 vCPUs (AMD EPYC, Intel Xeon).", "HSE06 single point in our DFT code, 4 runs (162 atoms): 441 to 840 s each on 16 vCPUs (AMD EPYC, Intel Xeon)."]}